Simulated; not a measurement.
{"formula": "ZrNb2Tc3", "space_group": "P4/mmm", "property": "relaxed structure and formation energy", "method": {"name": "r²SCAN", "program": "dft", "known_error": "On alloys and other crystals with few anions or none in our tests, it missed measured formation enthalpies by 0.05 eV per atom and volumes by 1.5% on average. Its competing phases and elements may have used any of our builds. Put on one zero, their energies agreed within 0.13 meV per atom in nine of ten, but about one magnetic run in fifty ended in another state."}, "notes": ["A learned potential took the relaxation's first steps, and DFT finished it. No distortion of lower symmetry was looked for, except any that an order of spins or orbitals brings, so the crystal may be unstable against one.", "The hull is built from a list of measured and predicted phases of these elements, in the same method. Most of those were relaxed by a learned potential and then loosely by DFT, which in a few left the potential's cell as it was.", "In our tests the cohesive energies of 22 transition metals missed by 0.4 eV per atom on average, and a compound carries its elements' errors in proportion.", "The density takes Tc's mass number as 98.", "The states at the Fermi level are averaged over about 0.1 eV.", "A label such as Tc1 counts that element's sites, in the structure's order.", "The formation energy is relative to ω-Zr (lower in r²SCAN than its usual form), bcc Nb and hcp Tc.", "Our list of phases has no other structure of this formula, so none was compared.", "Technetium has no stable isotope, so this crystal is radioactive."], "values": {"formation_energy_eV_per_atom": -0.44, "energy_above_hull_meV_per_atom": 0, "cohesive_energy_eV_per_atom": 6.66, "band_gap_eV": 0.0, "states_at_fermi_level_per_eV_per_atom": 0.4, "unenhanced_sommerfeld_coefficient_mJ_per_K2_per_mol_of_atoms": 0.94, "density_g_per_cm3": 9.57, "volume_Å3_per_atom": 16.51, "magnetic_order": "none", "dimensions_of_bonding": 3, "is_polar": false, "nearest_neighbours_Å": {"Nb–Tc": 2.73, "Zr–Tc": 2.84}, "neighbours": {"Zr": "8 Tc at 2.84 Å, 4 Zr at 3.20 Å and 2 Nb at 3.24 Å", "Nb": "8 Tc (4 at 2.73 and 4 at 2.77 Å), 5 Nb (1 at 3.19 and 4 at 3.20 Å) and 1 Zr at 3.24 Å", "Tc1": "8 Nb at 2.77 Å and 6 Tc (2 at 3.13 and 4 at 3.20 Å)", "Tc2": "4 Nb at 2.73 Å, 4 Zr at 2.84 Å and 5 Tc (1 at 3.13 and 4 at 3.20 Å)"}, "lowest_mixture_of_other_formulas": [{"formula": "ZrNb4Tc5", "space_group": "P4/mmm", "share_of_atoms": 0.556, "formation_energy_eV_per_atom": -0.436, "structure_is_from": "OQMD"}, {"formula": "ZrNbTc2", "space_group": "P4/mmm", "share_of_atoms": 0.444, "formation_energy_eV_per_atom": -0.434, "structure_is_from": "OQMD"}], "energy_above_that_mixture_meV_per_atom": -4}, "structure": {"cell": {"a": 3.201, "c": 9.666}, "sites": [["Zr", "1a", 0, 0, 0], ["Nb", "2g", 0, 0, 0.3348], ["Tc", "1d", 0.5, 0.5, 0.5], ["Tc", "2h", 0.5, 0.5, 0.1766]], "relaxed_in": "r²SCAN", "before_relaxation": {"source": "a calculated one from the Open Quantum Materials Database", "space_group": "P4/mmm", "cell": {"a": 3.217, "c": 9.698}, "sites": [["Zr", "1a", 0, 0, 0], ["Nb", "2g", 0, 0, 0.3349], ["Tc", "1d", 0.5, 0.5, 0.5], ["Tc", "2h", 0.5, 0.5, 0.1764]]}}, "notes_on_the_results": {"notes": ["The relaxed crystal is itself among the listed phases, one from OQMD.", "No lower state came from starting with parallel spins."]}, "run_times": {"relaxation_and_ground_state": ["The learned potential PET-MAD, first guess at the structure, which DFT may not use (6 atoms): 14 s on 4 vCPUs (AMD EPYC).", "r²SCAN single point, 5 runs (6 atoms): from 7 s (324 k-points, light settings) to 14 s (864 k-points) on 4 vCPUs (Intel Xeon), summing to 57 s.", "r²SCAN relaxation (6 atoms, 384 k-points, 5 steps): 13 s on 4 vCPUs (Intel Xeon).", "r²SCAN single point with band energies (6 atoms, 432 k-points, bands at 211 k-points): 22 s on 4 vCPUs (Intel Xeon).", "Together these used 7.1 vCPU-minutes."]}}